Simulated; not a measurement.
{"formula": "Ca3Rh4Ge4", "space_group": "I-43m", "property": "relaxed structure and formation energy", "method": {"name": "r²SCAN", "program": "dft", "known_error": "On alloys and other crystals with few anions or none in our tests, it missed measured formation enthalpies by 0.05 eV per atom and volumes by 1.5% on average. Its competing phases and elements may have used any of our builds. Put on one zero, their energies agreed within 0.13 meV per atom in nine of ten, but about one magnetic run in fifty ended in another state."}, "notes": ["A learned potential took the relaxation's first steps, and DFT finished it. No distortion of lower symmetry was looked for, except any that an order of spins or orbitals brings, so the crystal may be unstable against one.", "The hull is built from a list of measured and predicted phases of these elements, in the same method. Most of those were relaxed by a learned potential and then loosely by DFT, which in a few left the potential's cell as it was.", "In our tests the cohesive energies of 22 transition metals missed by 0.4 eV per atom on average, and a compound carries its elements' errors in proportion.", "The states at the Fermi level are averaged over about 0.1 eV.", "The formation energy is relative to fcc Ca, fcc Rh and diamond Ge.", "Our list of phases has no other structure of this formula, so none was compared."], "structure": {"cell": {"a": 7.561}, "sites": [["Ca", "6b", 0, 0.5, 0.5], ["Rh", "8c", 0.1355, 0.1355, 0.1355], ["Ge", "8c", 0.3147, 0.3147, 0.3147]], "relaxed_in": "r²SCAN", "before_relaxation": {"source": "a calculated one, made by putting other elements into a structure from the Materials Project or the Crystallography Open Database and relaxing it with the learned potential PET-OMat", "space_group": "I-43m", "cell": {"a": 7.623}, "sites": [["Ca", "6b", 0, 0.5, 0.5], ["Rh", "8c", 0.1347, 0.1347, 0.1347], ["Ge", "8c", 0.3138, 0.3138, 0.3138]]}}, "values": {"formation_energy_eV_per_atom": -0.828, "energy_above_hull_meV_per_atom": 19, "cohesive_energy_eV_per_atom": 4.79, "band_gap_eV": 0.0, "states_at_fermi_level_per_eV_per_atom": 0.38, "unenhanced_sommerfeld_coefficient_mJ_per_K2_per_mol_of_atoms": 0.91, "density_g_per_cm3": 6.32, "volume_Å3_per_atom": 19.65, "magnetic_order": "none", "dimensions_of_bonding": 3, "is_polar": false, "nearest_neighbours_Å": {"Rh–Ge": 2.35, "Ca–Ge": 3.1}, "neighbours": {"Ca": "8 Ge (4 at 3.10 and 4 at 3.65 Å), 4 Rh at 3.11 Å and 4 Ca at 3.78 Å", "Rh": "4 Ge (1 at 2.35 and 3 at 2.48 Å), 3 Rh at 2.90 Å and 3 Ca at 3.11 Å", "Ge": "4 Rh (1 at 2.35 and 3 at 2.48 Å) and 6 Ca (3 at 3.10 and 3 at 3.65 Å)"}, "shortest_distances_of_other_pairs_Å": {"Ge–Ge": 3.96}, "lowest_mixture_of_other_formulas": [{"formula": "CaRh2Ge2", "space_group": "I4/mmm", "share_of_atoms": 0.682, "formation_energy_eV_per_atom": -0.867, "structure_is_from": "the Materials Project"}, {"formula": "Ca3Rh2Ge2", "space_group": "Pbcm", "share_of_atoms": 0.318, "formation_energy_eV_per_atom": -0.805, "structure_is_from": "Alexandria"}], "energy_above_that_mixture_meV_per_atom": 19}, "notes_on_the_results": {"notes": ["The relaxed crystal is itself among the listed phases, one built by analogy with a form of Ca₃Ir₄Ge₄.", "No lower state came from starting with parallel spins."]}, "run_times": {"relaxation_and_ground_state": ["The learned potential PET-MAD, first guess at the structure, which DFT may not use (11 atoms): 12 s on 4 vCPUs (AMD EPYC).", "r²SCAN single point, 5 runs (11 atoms): from 6 s (6×6×6 k-mesh, light settings) to 27 s (8×8×8 k-mesh) on 4 vCPUs, summing to 72 s.", "r²SCAN relaxation (11 atoms, 6×6×6 k-mesh, 4 steps): 26 s on 4 vCPUs (Intel Xeon Platinum 8175M).", "r²SCAN single point with band energies (11 atoms, 6×6×6 k-mesh, bands at 50 k-points): 17 s on 4 vCPUs (AMD EPYC).", "Together these used 8.5 vCPU-minutes."]}}